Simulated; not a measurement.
{"formula": "Bi3SnSe6", "space_group": "P2_1/m", "property": "electric field gradients and quadrupole couplings", "method": {"name": "r²SCAN+rVV10", "program": "dft", "known_error": "In our tests on 74 crystals, 83 quadrupole couplings of various elements lay typically 10% from the measured ones, and within 25% four times in five, though small ones can be far off."}, "notes": ["The gradients are for atoms at rest. Vzz is the tensor's principal value of largest size. A coupling is the size of eQVzz/h, for the isotope's tabulated quadrupole moment Q (Stone, IAEA, INDC(NDS)-0833, 2021, and for Bi arXiv:2503.19488). A site's number counts its element's sites in the structure's order. The gradients are calculated with harder PAW data than usual, which can change the gradients at elements other than Bi by about a tenth.", "Spin–orbit coupling is left out, which can move the gradients at and beside Bi and Sn. In our tests it moved some heavy elements' by next to nothing, and Bi's in Bi₂Se₃ by over half."], "caution": "Some of these results are doubtful; see the notes after them.", "values": {"sites": {"Bi1": {"Vzz_1e21_V_per_m2": -19.6, "asymmetry": 0.33, "Vzz_axis": "at 33° to its shortest bond (to Se)", "isotope": "209Bi", "quadrupole_coupling_size_MHz": 200, "highest_NQR_line_MHz": 33.0}, "Bi2": {"Vzz_1e21_V_per_m2": 5.55, "asymmetry": 0.31, "Vzz_axis": "at 77° to its shortest bond (to Se)", "isotope": "209Bi", "quadrupole_coupling_size_MHz": 56.6, "highest_NQR_line_MHz": 9.36}, "Bi3": {"Vzz_1e21_V_per_m2": 5.18, "asymmetry": 0.89, "Vzz_axis": "at 35° to its shortest bond (to Se)", "isotope": "209Bi", "quadrupole_coupling_size_MHz": 52.8, "highest_NQR_line_MHz": 8.21}, "Sn": {"Vzz_1e21_V_per_m2": 2.27, "asymmetry": 0.48}, "Se1": {"Vzz_1e21_V_per_m2": -25.9, "asymmetry": 0.24}, "Se2": {"Vzz_1e21_V_per_m2": 13.0, "asymmetry": 0.52}, "Se3": {"Vzz_1e21_V_per_m2": 9.17, "asymmetry": 0.37}, "Se4": {"Vzz_1e21_V_per_m2": 11.1, "asymmetry": 0.64}, "Se5": {"Vzz_1e21_V_per_m2": 2.74, "asymmetry": 0.68}, "Se6": {"Vzz_1e21_V_per_m2": -11.5, "asymmetry": 0.01}}}, "structure": {"cell": {"a": 12.259, "b": 4.028, "c": 12.46, "beta": 108.62}, "sites": [["Bi", "2e", 0.0414, 0.25, 0.3283], ["Bi", "2e", 0.4253, 0.25, 0.8452], ["Bi", "2e", 0.6569, 0.25, 0.5673], ["Sn", "2e", 0.8056, 0.25, 0.0354], ["Se", "2e", 0.038, 0.25, 0.8901], ["Se", "2e", 0.2334, 0.25, 0.2616], ["Se", "2e", 0.3838, 0.25, 0.0612], ["Se", "2e", 0.4374, 0.25, 0.6107], ["Se", "2e", 0.7476, 0.25, 0.2251], ["Se", "2e", 0.8735, 0.25, 0.5115]], "relaxed_in": "r²SCAN+rVV10", "starting_structure": "a calculated one from the Alexandria database"}, "ground_state": {"method": "r²SCAN+rVV10", "program": "dft", "energy_above_hull_meV_per_atom": 79, "magnetic_order": "none"}, "notes_on_the_results": {"notes": ["By Löwdin's projections, Bi1's p orbital along the axis of Vzz holds 0.84 electrons, and the two across it 0.77 each on average; Bi2's p orbital along the axis of Vzz holds 0.77 electrons, and the two across it 0.78 each on average; Bi3's p orbital along the axis of Vzz holds 0.75 electrons, and the two across it 0.77 each on average. These counts move charge from anions to cations, so they compare only between sites with like neighbours, and to about 0.03 electron. In our tests an imbalance of under 0.2 electron followed the gradient poorly.", "At Sn, Se1, Se2, Se3, Se4, Se5 and Se6, a coarser mesh of k-points may change the gradient by up to a quarter, or by 0.04 × 10²¹ V/m² where it is small.", "Where the asymmetry is near 1, Vzz's sign and axis say little."]}, "run_times": {"this_property": ["r²SCAN+rVV10 single point with electric field gradients, 2 runs (20 atoms, 800 eV cutoff): 1.8 min (144 k-points) and 3.2 min (320 k-points) on 16 vCPUs.", "r²SCAN+rVV10 single point (20 atoms, 144 k-points): 61 s on 16 vCPUs (AMD EPYC).", "Together these used 96 vCPU-minutes."]}}